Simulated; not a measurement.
{"formula": "Cu2Au4Ge", "space_group": "Cmmm", "property": "orbital make-up of the electronic states", "method": {"name": "r²SCAN, with Löwdin's projections of the states", "program": "our DFT code", "known_error": "In our tests on 61 crystals, our DFT code and VASP agreed within 0.05 eV on a centre and 1 point on a share nine times in ten, but another choice of orbitals often changes a share by 10 to 60% of itself, and typically moves a centre by 0.1 eV, or by 0.3 for an early metal's d and 0.7 for a metal's p."}, "notes": ["Our DFT code projects the states on free atoms' orbitals, made orthogonal by Löwdin's method, and our own script averages over energy, so counts and shares are approximate.", "A shell's centre is the mean energy of the middle 80% of its filled states, over all its element's atoms, and its marks are the means around their 10% and 90% points. Its count includes its share of the bonds, so a formally empty shell has one too.", "Energies are from the Fermi level, and states are counted down to −12 eV, or −17 for Ge 4s and Ge 4p. A shell may have gaps between its marks, so its centre is a mean and needn't be a level. Weight in a distant band can pull a mark far out, and the centre too.", "Densities of states are of both spins, and are converged to about 5%, except beside narrow peaks and in dips. Those at the Fermi level are averaged over about 0.1 eV, so beside a steep edge they take in its tail.", "These states are calculated without spin–orbit coupling, which would split Au 5d."], "caution": "Some of these results are doubtful; see the notes after them.", "structure": {"cell": {"a": 7.376, "b": 7.49, "c": 4.179}, "sites": [["Cu", "4g", 0.3124, 0, 0], ["Au", "4f", 0.25, 0.25, 0.5], ["Au", "4i", 0, 0.1823, 0], ["Ge", "2c", 0.5, 0, 0.5]], "relaxed_in": "r²SCAN", "starting_structure": "a calculated one from the Alexandria database"}, "values": {"filled_shells": {"Cu 3d": {"electrons_per_atom": 9.8, "centre_eV": -2.95, "lower_mark_eV": -4.7, "upper_mark_eV": -2.0}, "Au 5d": {"electrons_per_atom": 9.7, "centre_eV": -4.52, "lower_mark_eV": -6.3, "upper_mark_eV": -2.5}, "Ge 4s": {"electrons_per_atom": 1.6, "centre_eV": -9.29, "lower_mark_eV": -11.4, "upper_mark_eV": -2.1}, "Ge 4p": {"electrons_per_atom": 3.3, "centre_eV": -4.4, "lower_mark_eV": -7.5, "upper_mark_eV": -0.6}}, "states_at_the_fermi_level_per_eV_per_atom": 0.33, "mean_states_per_eV_per_atom_in_ranges_from_the_fermi_level": {"−1.5 to 0 eV": 0.34, "−0.3 to 0 eV": 0.32, "0 to 0.3 eV": 0.32, "0 to 1.5 eV": 0.26}, "shares_at_the_fermi_level_percent": {"Ge 4p": 23, "Au 5d": 21, "Cu 3d": 11, "Ge 4s": 2, "the rest": 43}, "states_at_the_fermi_level_per_eV_per_atom_of_its_element": {"Cu 3d": 0.12, "Au 5d": 0.12, "Ge 4s": 0.056, "Ge 4p": 0.54}}, "ground_state": {"method": "r²SCAN", "program": "our DFT code", "energy_above_hull_meV_per_atom": 95, "magnetic_order": "none"}, "notes_on_the_results": {"notes": ["Within 1.5 eV of the Fermi level the density of states, per eV and atom and averaged over about 0.1 eV, is highest (0.41) at −0.75 eV. Within 1.5 eV of the Fermi level it is lowest (0.17) at +0.95 eV.", "The rest of the states lies in shells that aren't named, such as most elements' outer s, or in no orbital, as between the atoms. At the Fermi level it is so large that the named shells are a poor description. Most metals' empty p shells aren't projected on, so their neighbours' counts and shares take in part of that weight."]}, "run_times": {"this_property": ["Our DFT code, r²SCAN single point with density of states (7 atoms, 441 k-points, 2,704-point k-mesh for the density of states): 23 s on 16 vCPUs (Intel Xeon)."]}}